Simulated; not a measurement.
{"formula": "SrAgF5", "space_group": "C2/c", "property": "band gap", "method": {"name": "HSE06, without phonons or spin–orbit coupling", "program": "dft", "known_error": "We have no test on such magnets, and in our tests on 44 magnetic insulators of 3d metals HSE06 missed the measured gap by 0.7 eV on average."}, "notes": ["Whether the gap is direct is judged in the zone of the magnetic cell, which is twice as large as the crystal's primitive cell and folds its bands.", "The remaining notes are on the crystal's structure and ground state.", "r²SCAN can choose the wrong magnetic order, or give one to a crystal that really has none."], "caution": "The crystal's structure or ground state is in some doubt; see the notes after the results.", "values": {"band_gap_eV": 2.02, "gap_type": "direct", "least_direct_gap_eV": 2.02, "sizes_of_the_largest_moments_within_atomic_spheres_μB": {"Ag": 0.98, "F": 0.16}}, "structure": {"cell": {"a": 9.648, "b": 6.857, "c": 8.151, "beta": 115.01}, "sites": [["Ag", "4a", 0, 0, 0], ["Sr", "4e", 0, 0.4555, 0.25], ["F", "4e", 0, 0.0664, 0.25], ["F", "8f", 0.0107, 0.3012, 0.9775], ["F", "8f", 0.2305, 0.0226, 0.6176]], "relaxed_in": "r²SCAN", "starting_structure": "a calculated one from the Alexandria database"}, "ground_state": {"method": "r²SCAN", "program": "dft", "energy_above_hull_meV_per_atom": 72, "band_gap_eV": 0.42, "magnetic_order": "antiferromagnetic"}, "notes_on_the_results": {"notes": ["The remaining notes are on the crystal's structure and ground state.", "Against the structure on which the magnetic orders were first compared, the lowest one's relaxation strains the crystal by up to 1.3% and shifts atoms by up to 0.04 Å."]}, "run_times": {"this_property": ["HSE06 single point with band energies (28 atoms, 18 k-points, bands at 10 k-points, spin-polarised): 1.9 min on 16 vCPUs (AMD EPYC)."]}}